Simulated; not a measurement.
{"material": "amorphous Sn₅₇Zn₄₃ oxide", "nominal_atomic_percent": {"O": 61.09, "Sn": 22.18, "Zn": 16.73}, "how_its_cells_were_made": "The learned potential PET-MAD-S 1.6 cooled 6 melts of about 99 atoms (starting temperature 3200 to 3600 K) at 70 to 220 K/ps, with its pressure corrected to DFT's, to 45% of their starting temperature, and then to 300 K in a few ps. VASP, in r²SCAN+rVV10 without spin, then relaxed each glass's atoms and volume at 0 K. Springs kept the hot anions from pairing. So fast a quench leaves more disorder than a real glass has, and the composition may really crystallise or unmix.", "cell": "Number 6 of 6. One cell's values scatter about the glass's.", "atoms_in_the_cell": {"O": 61, "Sn": 22, "Zn": 17}, "structure": {"method": "A learned potential's quench, last relaxed in r²SCAN+rVV10 by our DFT code.", "cubic_cell_side_angstrom": 10.743, "positions_angstrom": {"O": [[3.46, 2.69, 5.4], [4.52, 4.75, 7.99], [3.09, 1.23, 7.56], [10.34, 6.85, 6.66], [9.62, 9.52, 6.98], [5.4, 2.15, 9.01], [0.53, 4.25, 3.91], [10.58, 4.71, 9.33], [8.57, 4.74, 4.61], [3.31, 7.15, 10.19], [6.42, 4.4, 2.94], [1.83, 3.59, 7.62], [7.29, 0.22, 3.38], [1.3, 9.78, 10.07], [8.85, 2.32, 3.69], [0.77, 7.13, 4.2], [9.04, 4.51, 1.45], [0.37, 7.22, 10.07], [6.38, 8.24, 0.27], [1.51, 6.28, 1.5], [3.51, 9.24, 1.03], [2.45, 5.21, 5.35], [1.21, 1.47, 5.05], [4.84, 1.94, 2.87], [10.45, 9.93, 4.11], [8.15, 7.28, 8.44], [5.13, 5.37, 5.08], [6.82, 10.22, 8.44], [0.76, 3.76, 1.12], [5.34, 7.18, 8.06], [8.74, 9.36, 1.96], [5.21, 9.57, 3.14], [7.37, 4.76, 9.73], [5.35, 5.51, 0.62], [4.93, 10.74, 5.94], [3.49, 7.12, 3.12], [10.24, 3.45, 6.5], [7.23, 6.43, 6.2], [6.56, 7.22, 2.79], [2.19, 6.87, 7.5], [4.16, 9.8, 8.78], [1.84, 9.86, 6.53], [8.27, 1.14, 6.33], [9.57, 7.02, 1.43], [2.9, 10.39, 3.83], [5.79, 0.12, 0.89], [6.96, 9.08, 6.0], [7.16, 2.61, 0.96], [7.33, 3.93, 7.29], [6.44, 2.59, 4.83], [9.04, 9.95, 9.88], [10.55, 1.22, 1.97], [3.27, 4.22, 2.8], [3.26, 3.72, 10.26], [0.7, 9.1, 1.77], [4.09, 8.04, 5.94], [1.41, 1.74, 9.63], [8.79, 7.43, 4.43], [8.94, 2.08, 9.04], [2.48, 1.21, 1.59], [0.09, 0.87, 7.68]], "Sn": [[7.05, 4.6, 0.95], [2.08, 5.76, 3.37], [10.2, 3.16, 2.48], [8.57, 7.93, 6.5], [1.45, 3.41, 5.63], [0.05, 2.85, 8.52], [6.76, 9.22, 1.99], [1.84, 10.7, 8.44], [4.1, 0.14, 2.06], [8.81, 0.24, 8.16], [4.7, 3.63, 4.12], [8.28, 3.09, 5.75], [5.32, 9.15, 7.2], [3.63, 2.95, 8.49], [10.62, 5.54, 0.47], [7.03, 6.0, 4.27], [6.84, 5.76, 8.07], [3.09, 0.66, 5.58], [1.93, 8.1, 0.49], [10.1, 8.15, 3.05], [3.85, 6.17, 6.65], [6.87, 2.09, 2.83]], "Zn": [[10.14, 5.76, 5.07], [2.66, 3.14, 1.22], [10.72, 0.03, 5.85], [1.28, 7.95, 6.16], [9.19, 0.26, 3.04], [3.98, 5.45, 10.0], [1.18, 0.06, 3.02], [4.85, 6.69, 1.95], [7.56, 8.69, 9.6], [4.64, 8.53, 10.22], [5.55, 0.38, 9.71], [0.55, 6.26, 8.32], [3.92, 8.63, 4.16], [7.17, 2.9, 9.0], [0.91, 0.72, 0.43], [9.88, 8.66, 0.19], [6.8, 0.2, 5.32]]}}, "density": {"method": "The volume that VASP's r²SCAN+rVV10 gave after the learned potential's quench.", "known_error": "It was 4% from the measured density (root mean square) in 45 oxide glasses and dense films.", "g_per_cm3": 6.29}, "thermal_conductivity": {"method": "Calculated by the harmonic theory of Allen and Feldman, in r²SCAN+rVV10 without spin, by our plane-wave PAW DFT code. That relaxed the cell's atoms again at its volume, to 0.003 eV/Å, and found its force constants by perturbation theory, at 500 eV and Γ. They were interpolated to 4×4×4 wavevectors, with the long-ranged forces of the Born charges. A mode's diffusivity sums its couplings to the others by the heat flux, and we gave that sum's delta function a Gaussian's standard deviation of 1 meV, which is four spacings of the lower half of the modes. The modes have Bose–Einstein statistics, and the structure is frozen at every temperature. Anharmonicity, the long free paths of sound waves, any electrons' heat and a film's interfaces are left out.", "known_error": "It usually reads low, and it failed its check on films. For about 55 bulk oxide glasses at room temperature, it gave a median 0.8 of the measured value, and 0.65 to 1.1 for eight in ten. About a quarter of those were measured as diffusivities, which we multiplied by our own heat capacities. For 19 oxide and nitride films the median was 0.8 too, but that range was 0.5 to 1.6, and it predicted the changes between one laboratory's films no better than assuming none. In–Zn and In–Ga–Zn oxides read 0.45 to 0.75, and no oxide of Hf or Zr could be checked. Other temperatures are nearly unchecked, and the cold values can be much lower still, as Si₃N₄'s was at 100 K.", "cautions": ["Some of these results are doubtful; see the notes after them."], "at_300_k_w_per_m_k": 0.814, "along_x_y_and_z_at_300_k_w_per_m_k": [0.816, 0.878, 0.748], "by_temperature_w_per_m_k": {"100 K": 0.451, "150 K": 0.596, "200 K": 0.696, "250 K": 0.765, "300 K": 0.814, "400 K": 0.874, "500 K": 0.906, "600 K": 0.925}, "notes_on_the_results": {"cautions": ["In this cell, the Bragg reflections are near or over our limit for a glass, so there may be some crystalline order.", "In this cell, some interpolated modes away from Γ are imaginary, and are left out."]}}, "dielectric_response": {"method": "Perturbation theory in r²SCAN+rVV10 by our DFT code, on a shifted 2×2×2 mesh, with the ions' part from the harmonic modes at Γ. One soft mode can dominate that part in a cell.", "known_error": "These weren't themselves checked against measurements. In 356 oxide cells both constants were a median 2% above those of a method in VASP, whose static constant erred by about 25% against measured oxides. That one was 1.6 to 1.8 times too high for five of nine films with much La or Zr, and only 0.4 to 0.6 of the four highest measured constants, those of Nb₂O₅, SrTa₂O₆, LaLuO₃ and a bismuth borate.", "electronic_dielectric_constant": 4.3, "static_dielectric_constant": 17.2, "mean_born_charges_e": {"O": -2.08, "Sn": 4.07, "Zn": 2.18}}, "notes_on_the_results": {"remarks": ["1 of the 6 melts showed Bragg peaks at first, and ended amorphous only when cooled again, faster."]}, "run_times": ["r²SCAN+rVV10 relaxation, perturbation theory with a field and Allen–Feldman sums in our DFT code (100 atoms): 567 s on 16 vCPUs (AMD EPYC)."]}